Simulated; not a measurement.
{"formula": "ZrIrZn2", "space_group": "Pmmn", "property": "orbital make-up of the electronic states", "method": {"name": "r²SCAN, with Löwdin's projections of the states", "program": "our DFT code", "known_error": "In our tests on 61 crystals, our DFT code and VASP agreed within 0.05 eV on a centre and 1 point on a share nine times in ten, but another choice of orbitals often changes a share by 10 to 60% of itself, and typically moves a centre by 0.1 eV, or by 0.3 for an early metal's d and 0.7 for a metal's p."}, "notes": ["Our DFT code projects the states on free atoms' orbitals, made orthogonal by Löwdin's method, and our own script averages over energy, so counts and shares are approximate.", "A shell's centre is the mean energy of the middle 80% of its filled states, over all its element's atoms, and its marks are the means around their 10% and 90% points. Its count includes its share of the bonds, so a formally empty shell has one too.", "In our tests against measurement (in arXiv:1505.05245 and arXiv:2007.11150), r²SCAN put the d states of Zn and Cd 1.6 to 3.2 eV too high.", "Energies are from the Fermi level, and states are counted down to −12 eV, or −17 for Zr 4d and Zn 3d. A shell may have gaps between its marks, so its centre is a mean and needn't be a level. Weight in a distant band can pull a mark far out, and the centre too.", "Densities of states are of both spins, and are converged to about 5%, except beside narrow peaks and in dips. Those at the Fermi level are averaged over about 0.1 eV, so beside a steep edge they take in its tail.", "The rest of the states lies in shells that aren't named, such as most elements' outer s, or in no orbital, as between the atoms. Most metals' empty p shells aren't projected on, so their neighbours' counts and shares take in part of that weight.", "These states are calculated without spin–orbit coupling, which would split Ir 5d."], "caution": "The crystal's structure or ground state is in some doubt; see the notes after the results.", "structure": {"origin_choice": 2, "cell": {"a": 4.503, "b": 5.747, "c": 4.859}, "sites": [["Zr", "2a", 0.25, 0.25, 0.1275], ["Ir", "2b", 0.25, 0.75, 0.1892], ["Zn", "4e", 0.25, 0.5089, 0.6497]], "relaxed_in": "r²SCAN", "starting_structure": "a calculated one from the Alexandria database"}, "values": {"filled_shells": {"Zr 4d": {"electrons_per_atom": 3.5, "centre_eV": -2.59, "lower_mark_eV": -6.0, "upper_mark_eV": -0.4}, "Ir 5d": {"electrons_per_atom": 8.2, "centre_eV": -2.82, "lower_mark_eV": -4.8, "upper_mark_eV": -1.3}, "Zn 3d": {"electrons_per_atom": 9.9, "centre_eV": -7.48, "lower_mark_eV": -7.8, "upper_mark_eV": -7.0}}, "states_at_the_fermi_level_per_eV_per_atom": 0.37, "mean_states_per_eV_per_atom_in_ranges_from_the_fermi_level": {"−1.5 to 0 eV": 0.52, "−0.3 to 0 eV": 0.51, "0 to 0.3 eV": 0.32, "0 to 1.5 eV": 0.31}, "shares_at_the_fermi_level_percent": {"Zr 4d": 47, "Ir 5d": 23, "Zn 3d": 1, "the rest": 29}, "states_at_the_fermi_level_per_eV_per_atom_of_its_element": {"Zr 4d": 0.69, "Ir 5d": 0.34, "Zn 3d": 0.01}}, "ground_state": {"method": "r²SCAN", "program": "our DFT code", "energy_above_hull_meV_per_atom": 66, "magnetic_order": "none"}, "notes_on_the_results": {"notes": ["Within 1.5 eV of the Fermi level the density of states, per eV and atom and averaged over about 0.1 eV, is highest (0.87) at the upper end of that range. Within 1.5 eV of the Fermi level it is lowest (0.13) at +0.85 eV.", "The remaining notes are on the crystal's structure and ground state.", "Started from a learned potential's guess instead, DFT relaxes the crystal into another form, with space group Pmmn and 16.42 Å³ per atom, which is 14 meV per atom lower, and which the energy above the hull doesn't count."]}, "run_times": {"this_property": ["Our DFT code, r²SCAN single point with density of states (8 atoms, 336 k-points, 2,520-point k-mesh for the density of states): 12 s on 16 vCPUs (AMD EPYC)."]}}